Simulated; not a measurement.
{"formula": "MgNiPdO4", "space_group": "Imma", "property": "relaxed structure and formation energy", "method": {"name": "r²SCAN+U (U = 2.4 eV on Ni)", "program": "dft", "known_error": "On oxides and halides with a U in our tests, it missed measured formation enthalpies by 0.03 eV per atom and volumes by 1% on average. Its competing phases and elements may have used any of our builds. Put on one zero, their energies agreed within 0.13 meV per atom in nine of ten, but about one magnetic run in fifty ended in another state."}, "notes": ["A learned potential took the relaxation's first steps, and DFT finished it. No distortion of lower symmetry was looked for, except any that an order of spins or orbitals brings, so the crystal may be unstable against one.", "The hull is built from a list of measured and predicted phases of these elements, in the same method. Most of those were relaxed by a learned potential and then loosely by DFT, which in a few left the potential's cell as it was.", "The energies of the metals with a U, and of O₂, F₂ and Cl₂, each have a shift that is fitted to measured formation enthalpies.", "A label such as O1 counts that element's sites, in the structure's order.", "Our list of phases has no other structure of this formula, so none was compared.", "Its gap is called direct or indirect in the zone of the magnetic cell, which is twice as large as the crystal's primitive cell and folds its bands.", "In our tests on oxides of divalent Mn or Ni, the gap in r²SCAN with a U was mostly too narrow, by up to 1.8 eV.", "r²SCAN+U can choose the wrong magnetic order, or give one to a crystal that really has none."], "caution": "Some of these results are doubtful; see the notes after them.", "values": {"formation_energy_eV_per_atom": -1.492, "energy_above_hull_meV_per_atom": 10, "band_gap_eV": 0.28, "gap_is_direct": false, "least_direct_gap_eV": 0.35, "density_g_per_cm3": 5.52, "volume_Å3_per_atom": 10.89, "magnetic_order": "antiferromagnetic", "kind_of_order_is_decided_in_this_method": true, "net_moment_μB_per_formula_unit": 0.0, "dimensions_of_bonding": 3, "is_polar": false, "nearest_neighbours_Å": {"Mg–O": 1.94, "Pd–O": 2.0, "Ni–O": 2.04}, "neighbours": {"Mg": "4 O (2 at 1.94 and 2 at 2.03 Å) [MgO₄ tetrahedron, angles 105 to 112°]", "Ni": "6 O (4 at 2.04 and 2 at 2.12 Å) [NiO₆ octahedron, angles 83 to 97°]", "Pd": "6 O (2 at 2.00 and 4 at 2.02 Å) [PdO₆ octahedron, angles 83 to 97°]", "O1": "1 Mg at 1.94 Å, 1 Pd at 2.00 Å and 2 Ni at 2.04 Å", "O2": "2 Pd at 2.02 Å, 1 Mg at 2.03 Å and 1 Ni at 2.12 Å"}, "shortest_distances_of_other_pairs_Å": {"Ni–Ni": 2.95, "Ni–Pd": 3.01, "Pd–Pd": 3.01, "Mg–Pd": 3.43, "Mg–Ni": 3.48, "Mg–Mg": 3.5}, "lowest_mixture_of_other_formulas": [{"formula": "Mg2PdO4", "space_group": "Cmmm", "share_of_atoms": 0.5, "formation_energy_eV_per_atom": -2.037, "structure_is_by_analogy": true}, {"formula": "NiPdO3", "space_group": "R-3", "share_of_atoms": 0.357, "formation_energy_eV_per_atom": -0.86, "structure_is_by_analogy": true}, {"formula": "NiO", "space_group": "Fm-3m", "share_of_atoms": 0.143, "formation_energy_eV_per_atom": -1.234, "structure_is_from": "the Materials Project"}], "energy_above_that_mixture_meV_per_atom": 10}, "structure": {"cell": {"a": 5.896, "b": 6.024, "c": 8.585}, "sites": [["Mg", "4e", 0, 0.25, 0.6405], ["Ni", "4c", 0.25, 0.25, 0.25], ["Pd", "4a", 0, 0, 0], ["O", "8h", 0, 0.0179, 0.2331], ["O", "8i", 0.2276, 0.25, 0.0038]], "relaxed_in": "r²SCAN+U (U = 2.4 eV on Ni)", "before_relaxation": {"source": "a calculated one from the Alexandria database", "space_group": "Imma", "cell": {"a": 5.947, "b": 6.106, "c": 8.69}, "sites": [["Mg", "4e", 0, 0.25, 0.642], ["Ni", "4c", 0.25, 0.25, 0.25], ["Pd", "4a", 0, 0, 0], ["O", "8h", 0, 0.019, 0.2339], ["O", "8i", 0.2294, 0.25, 0.0043]]}}, "notes_on_the_results": {"notes": ["Through its 4 O, Mg shares corners with 6 Ni and 6 Pd. Through its 6 O, Ni shares edges with 2 Ni and 4 Pd, and corners with 6 Mg. Through its 6 O, Pd shares edges with 4 Ni and 2 Pd, and corners with 6 Mg.", "The formation energy is relative to hcp Mg, Ni's fitted energy, fcc Pd (ferromagnetic in r²SCAN, unlike the real metal; the moments lower that metal by about 10 meV per Pd atom) and O₂'s fitted energy.", "The relaxed crystal is itself among the listed phases, one from Alexandria.", "Occupations of the d shells' natural orbitals, out of 1 for each spin, with U = 2.4 eV on Ni: Ni, majority 1.00 × 3, 0.99 × 2 and minority 1.00, 0.99 × 2, 0.17, 0.13.", "The electrons with a U may settle in several states, and this is the lowest that a search found in this cell."]}, "run_times": {"relaxation_and_ground_state": ["The learned potential PET-OMat, first guess at the structure, which DFT may not use (14 atoms): 11 s on 4 vCPUs (AMD EPYC).", "r²SCAN+U single point, 8 runs: from 12 s (14 atoms, 5×5×5 k-mesh, light settings) to 24 s (28 atoms, 24 k-points, spin-polarised, light settings) on 4 vCPUs (AMD EPYC), summing to 2.4 min.", "r²SCAN+U single point, 9 runs (spin-polarised): from 11 s (28 atoms, 64 k-points, light settings) to 24 s (28 atoms, 144 k-points) on 16 vCPUs (AMD EPYC), summing to 2.4 min.", "r²SCAN+U search for the lowest filling of the orbitals, 2 runs (spin-polarised, light settings): 10 s (14 atoms, 16 k-points) and 23 s (28 atoms, 8 k-points) on 4 vCPUs (AMD EPYC).", "r²SCAN+U relaxation (14 atoms, 5×5×5 k-mesh, spin-polarised, 5 steps): 15 s on 16 vCPUs (AMD EPYC).", "r²SCAN+U single point with band energies, 3 runs (28 atoms, 144 k-points, spin-polarised): from 27 s (bands at 17 k-points) to 53 s (bands at 108 k-points) on 16 vCPUs (AMD EPYC), summing to 1.9 min.", "Together these used 85 vCPU-minutes."]}}